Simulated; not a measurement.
{"formula": "ZrTi2InB", "space_group": "P4/mmm", "property": "electric field gradients and quadrupole couplings", "method": {"name": "r²SCAN", "program": "dft", "known_error": "In our tests on 74 crystals, none a known magnet or with a U, 83 quadrupole couplings lay typically 10% from the measured ones, but small ones can be far off, and in four salts with nearly degenerate d orbitals Fe's Mössbauer splittings were mostly 1.6 to 3 times too large."}, "notes": ["The gradients are for atoms at rest. Vzz is the tensor's principal value of largest size. A coupling is the size of eQVzz/h, for the isotope's tabulated quadrupole moment Q (Stone, IAEA, INDC(NDS)-0833, 2021).", "Spin–orbit coupling is left out, which can move the gradients at and beside In. In our tests it moved some heavy elements' by next to nothing, and Bi's in Bi₂Se₃ by over half.", "The gradients are those of the magnetic state, whose order, uneven filling of the orbitals or slight distortion can give a site a gradient or an asymmetry that the structure's symmetry forbids. Where it makes a site's atoms differ, the largest is given. An NQR line leaves out the hyperfine field of that order, which would split it."], "caution": "Some of these results are doubtful; see the notes after them.", "structure": {"cell": {"a": 4.368, "c": 4.601}, "sites": [["Zr", "1a", 0, 0, 0], ["Ti", "2e", 0, 0.5, 0.5], ["In", "1c", 0.5, 0.5, 0], ["B", "1b", 0, 0, 0.5]], "relaxed_in": "r²SCAN", "starting_structure": "a calculated one from the Alexandria database"}, "values": {"sites": {"Zr": {"Vzz_1e21_V_per_m2": -21.4, "asymmetry": 0.01, "isotope": "91Zr", "quadrupole_coupling_size_MHz": 91.0, "highest_NQR_line_MHz": 27.3}, "Ti": {"Vzz_1e21_V_per_m2": -12.7, "asymmetry": 0.05, "isotope": "49Ti", "quadrupole_coupling_size_MHz": 75.9, "highest_NQR_line_MHz": 16.3}, "In": {"Vzz_1e21_V_per_m2": 3.7, "asymmetry": 0.11, "Vzz_axis": "along c", "isotope": "115In", "quadrupole_coupling_size_MHz": 69.0, "highest_NQR_line_MHz": 11.5}, "B": {"Vzz_1e21_V_per_m2": 0.16, "asymmetry": 0.3, "isotope": "11B", "quadrupole_coupling_size_MHz": 0.156, "highest_NQR_line_MHz": 0.079}}}, "ground_state": {"method": "r²SCAN", "program": "dft", "energy_above_hull_meV_per_atom": 73, "magnetic_order": "antiferromagnetic"}, "notes_on_the_results": {"notes": ["By Löwdin's projections, In's p orbital along the axis of Vzz holds 0.94 electrons, and the two across it 0.93 each on average. These counts move charge from anions to cations, so they compare only between sites with like neighbours, and to about 0.03 electron. In our tests an imbalance of under 0.2 electron followed the gradient poorly.", "At Zr, Ti and B, a coarser mesh of k-points may change the gradient by up to a quarter, or by 0.04 × 10²¹ V/m² where it is small.", "The remaining notes are on the crystal's structure and ground state.", "Only some starts reach its moments, and DFT often gives such a metal moments that the real one lacks, so this one's may not be real.", "In its magnetic order, a distortion strains the crystal by up to 0.3%, which is averaged out in the structure that is given."]}, "run_times": {"this_property": ["r²SCAN single point with electric field gradients, 2 runs (10 atoms, spin-polarised): 39 s (1,152 k-points) and 89 s (13×13×13 k-mesh) on 16 vCPUs (AMD EPYC).", "r²SCAN single point (10 atoms, 8×8×8 k-mesh, spin-polarised): 37 s on 16 vCPUs (AMD EPYC).", "Together these used 44 vCPU-minutes."]}}